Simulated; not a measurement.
{"formula": "Mg3In12Sn", "space_group": "P4/mmm", "property": "Bader charges", "method": {"name": "r²SCAN, with Bader's analysis of the density", "program": "our DFT code", "known_error": "In our tests on over 100 crystals, our DFT code's and VASP's mean charges of an element differed by 0.01 e in the median, and by about 0.3 e at most, in perchlorates, where our DFT code's match a calculation with all the electrons."}, "notes": ["Sites are numbered by element in the order of the structure's list, and are given only where an element's atoms differ by 0.05 e or more.", "A Bader charge is not an oxidation state: in a salt it's usually smaller, and in an alloy it also counts how the atoms share the space.", "Our own script averages the atoms' charges, and gives any maximum of the density on a bond between two like atoms of a non-metal or metalloid to those atoms.", "Electrons between the atoms, as in an electride, count as an atom's unless the density has a maximum there.", "The values leave out spin–orbit coupling."], "values": {"mean_charges_e": {"Mg": 1.43, "In": -0.35, "Sn": -0.1}, "charges_of_unlike_sites_e": {"In1": -0.5, "In2": 0.06, "In3": -0.52, "In4": -0.47, "In5": -0.2}, "mean_basin_volumes_Å3": {"Mg": 8.7, "In": 28.7, "Sn": 28.3}}, "structure": {"cell": {"a": 4.581, "c": 18.993}, "sites": [["Mg", "1a", 0, 0, 0], ["Mg", "2g", 0, 0, 0.2436], ["In", "1c", 0.5, 0.5, 0], ["In", "1d", 0.5, 0.5, 0.5], ["In", "2h", 0.5, 0.5, 0.2442], ["In", "4i", 0, 0.5, 0.1221], ["In", "4i", 0, 0.5, 0.3674], ["Sn", "1b", 0, 0, 0.5]], "relaxed_in": "r²SCAN", "starting_structure": "a calculated one from the Alexandria database"}, "ground_state": {"method": "r²SCAN", "program": "our DFT code", "energy_above_hull_meV_per_atom": 48, "magnetic_order": "none"}, "run_times": {"this_property": ["Our DFT code, r²SCAN single point with Bader charges (16 atoms, 576 k-points): 16 s on 16 vCPUs (AMD EPYC)."]}}